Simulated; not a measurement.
{"formula": "La4C2F5", "space_group": "Immm", "property": "relaxed structure and formation energy", "method": {"name": "r²SCAN", "program": "dft", "known_error": "On oxides and halides in our tests, it missed measured formation enthalpies by 0.07 eV per atom and volumes by 1% on average. Its competing phases and elements may have used any of our builds. Put on one zero, their energies agreed within 0.13 meV per atom in nine of ten, but about one magnetic run in fifty ended in another state."}, "notes": ["A learned potential took the relaxation's first steps, and DFT finished it. No distortion of lower symmetry was looked for, except any that an order of spins or orbitals brings, so the crystal may be unstable against one.", "The hull is built from a list of measured and predicted phases of these elements, in the same method. Most of those were relaxed by a learned potential and then loosely by DFT, which in a few left the potential's cell as it was.", "The states at the Fermi level are averaged over about 0.1 eV.", "A label such as La1 counts that element's sites, in the structure's order.", "The formation energy is relative to double hcp La, graphite and F₂ molecules.", "Our list of phases has no other structure of this formula, so none was compared."], "values": {"formation_energy_eV_per_atom": -2.793, "energy_above_hull_meV_per_atom": 73, "cohesive_energy_eV_per_atom": 6.01, "band_gap_eV": 0.0, "states_at_fermi_level_per_eV_per_atom": 0.21, "unenhanced_sommerfeld_coefficient_mJ_per_K2_per_mol_of_atoms": 0.49, "density_g_per_cm3": 5.47, "volume_Å3_per_atom": 18.61, "magnetic_order": "none", "dimensions_of_bonding": 3, "is_polar": false, "nearest_neighbours_Å": {"C–C": 1.43, "La–C": 2.26, "La–F": 2.53}, "neighbours": {"La1": "4 C at 2.64 Å, 4 F (2 at 2.68 and 2 at 2.76 Å) and 1 La at 3.33 Å", "La2": "1 C at 2.26 Å and 6 F (4 at 2.53 and 2 at 2.61 Å)", "C": "1 C at 1.43 Å and 5 La (1 at 2.26 and 4 at 2.64 Å)", "F1": "4 La at 2.68 Å", "F2": "4 La (2 at 2.53, 1 at 2.61 and 1 at 2.76 Å)"}, "lowest_mixture_of_other_formulas": [{"formula": "La3CF5", "space_group": "C2/c", "share_of_atoms": 0.722, "formation_energy_eV_per_atom": -3.433, "structure_is_by_analogy": true}, {"formula": "La3C3F2", "space_group": "Cmcm", "share_of_atoms": 0.214, "formation_energy_eV_per_atom": -1.747, "structure_is_from": "our own calculations"}, {"formula": "La2C", "space_group": "R-3m", "share_of_atoms": 0.064, "formation_energy_eV_per_atom": -0.223, "structure_is_by_analogy": true}], "energy_above_that_mixture_meV_per_atom": 73}, "structure": {"cell": {"a": 3.853, "b": 7.06, "c": 15.048}, "sites": [["La", "4g", 0, 0.2642, 0], ["La", "4i", 0, 0, 0.3026], ["C", "4i", 0, 0, 0.4526], ["F", "2b", 0, 0.5, 0.5], ["F", "8l", 0, 0.2695, 0.1836]], "relaxed_in": "r²SCAN", "before_relaxation": {"source": "a calculated one from the Alexandria database", "space_group": "Immm", "cell": {"a": 3.856, "b": 7.054, "c": 15.257}, "sites": [["La", "4g", 0, 0.2649, 0], ["La", "4i", 0, 0, 0.3053], ["C", "4i", 0, 0, 0.4531], ["F", "2b", 0, 0.5, 0.5], ["F", "8l", 0, 0.2664, 0.1825]]}}, "notes_on_the_results": {"notes": ["Through its 4 C and 4 F, La1 shares faces with 3 La, edges with 7 La, and corners with 4 La. Through its 1 C and 6 F, La2 shares edges with 10 La, and corners with 2 La.", "No lower state came from starting with parallel spins."]}, "run_times": {"relaxation_and_ground_state": ["The learned potential PET-MAD, first guess at the structure, which DFT may not use (11 atoms): 11 s on 4 vCPUs (AMD EPYC).", "r²SCAN single point, 4 runs (11 atoms): from 8 s (48 k-points, spin-polarised) to 26 s (80 k-points, spin-polarised, light settings) on 4 vCPUs, summing to 83 s.", "r²SCAN single point (11 atoms, 480 k-points): 11 s on 16 vCPUs (Intel Xeon).", "r²SCAN relaxation, 2 runs (11 atoms): 10 s (192 k-points, 9 steps) and 15 s (480 k-points, 5 steps) on 16 vCPUs (Intel Xeon).", "r²SCAN single point with band energies (11 atoms, 240 k-points, bands at 193 k-points): 9 s on 16 vCPUs (Intel Xeon).", "Together these used 18 vCPU-minutes."]}}